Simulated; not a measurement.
{"formula": "Pd5CuAg2", "space_group": "I4/mmm", "property": "plasma frequency and Fermi velocity", "method": {"name": "r²SCAN", "program": "The DFT code and BoltzTraP2 26.3.1", "known_error": "In our tests on 28 metals, its plasma frequencies missed the measured ones by 13% in the median and were mostly too high, most of all in the magnets Fe and FeSn, at 1.7 and 2.6 times the measured."}, "notes": ["BoltzTraP2 interpolated the bands from 2728 irreducible k-points. The sums over the Fermi surface are at 300 K, without spin–orbit coupling. The plasma frequency is Drude's, unscreened. All electrons are taken to have one mean free path λ, which isn't calculated. Correlations that make electrons heavier are left out."], "values": {"plasma_frequency_eV": 5.59, "rms_fermi_velocity_1e5_m_per_s": 5.05, "resistivity_times_mean_free_path_1e-16_ohm_m2": 9.32, "lowest_plasma_frequency_eV": 5.39, "highest_plasma_frequency_eV": 5.97, "resistivity_times_mean_free_path_along_best_axis_1e-16_ohm_m2": 8.15, "resistivity_times_mean_free_path_along_worst_axis_1e-16_ohm_m2": 10.0}, "structure": {"cell": {"a": 6.468, "c": 5.818}, "sites": [["Pd", "2a", 0, 0, 0], ["Pd", "8f", 0.25, 0.25, 0.25], ["Cu", "2b", 0, 0, 0.5], ["Ag", "4c", 0, 0.5, 0]], "relaxed_in": "r²SCAN", "starting_structure": "a calculated one from the Alexandria database"}, "ground_state": {"method": "r²SCAN", "program": "dft", "energy_above_hull_meV_per_atom": 79, "magnetic_order": "none"}, "notes_on_the_results": {"notes": ["The plasma frequency is 5.39 eV in the ab plane and 5.97 along c, with a root mean square of 5.59. On their own k-mesh, these sums have 0.71 states per eV and atom at the Fermi level.", "The resistivity times λ is 10.0 × 10⁻¹⁶ Ω m² in the ab plane and 8.15 along c, with a harmonic mean of 9.32."]}, "run_times": {"this_property": ["r²SCAN single point with band energies, 2 runs (8 atoms, 360 k-points): 31 s (bands at 66 k-points) and 40 s (bands at 163 k-points) on 4 vCPUs (Intel Xeon).", "r²SCAN single point with band energies, 10 runs (8 atoms, 360 k-points): from 9 s (bands at 405 k-points) to 26 s (bands at 531 k-points) on 16 vCPUs, summing to 2.4 min.", "BoltzTraP2, band interpolation and Boltzmann transport, 5 runs (8 atoms): from 14 s (15 bands, 163 irreducible k-points) to 74 s (15 bands, 2,728 irreducible k-points) on 4 vCPUs (AMD EPYC), summing to 2.7 min.", "Together these used 54 vCPU-minutes."]}}